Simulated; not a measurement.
{"material": "amorphous SiO₂/largely crystalline HfO₂ with an oxide layer of 75% Zr and 25% Ga", "family": "dipole layers between amorphous silica and largely crystalline hafnia", "design": {"dopant": "Ga", "codopant": "Zr", "share": 75}, "added_cations_1e14_per_cm2": {"Ga": 1.81, "Zr": 5.44}, "method": "Learned potentials made this structure. NEP89 quenched the two films, and PET-MAD relaxed them, and then, with every mass set to 25 u, melted the middle of the stack at 5000 K, held it at 3200 K for 4.5 ps, cooled it to 1400 K in 9 ps and then to 100 K, and relaxed it. r²SCAN at 500 eV (PAW, Γ point, dipole correction) then relaxed it for up to 12 steps, towards 0.12 eV/Å. Atoms tagged 0 stayed where the potentials put them, and those tagged 2 moved as one body. The undoped stacks' and crystalline oxides' values were calculated beforehand in the DFT code, with the same PAW files. A threshold shift is the vacuum step of a blank, which is the same stack with a layer of HfO₂, less this stack's.", "check_against_measurements": "This method missed its check: for six elements, differences between mean shifts were 0.32 V off, where 0.25 was allowed and predicting no change gives 0.44. That supports a large change's direction, and not its size. The other quantities are unchecked. No measured shift was compared for Ga. No measured shift was compared for Zr.", "limits": "There is no silicon channel, gate metal or fixed charge, and the layer was put at the interface by hand. The potentials have no explicit long-range electrostatics. PET-MAD's energies favour large dipoles more than r²SCAN's do, so it probably exaggerates differences between layers. The slab's free faces can set its gap. The melt's height is fixed by an assumed volume for each oxide, which the added thickness mostly repeats.", "note": "This is one small glass. Its step scatters from glass to glass by 0.6 to 1.2 V, depending on the layer, so only the mean of many is a prediction. A state's shares are as the DFT code divides it among the atoms, and another division would give other shares.", "zero_of_the_shifts": "The blank only adds HfO₂ to HfO₂, which should shift nothing, yet its vacuum step lies 0.26 ± 0.05 V from that of the stack with no layer, for an unknown cause. So the zero of these shifts is unsure by about that much, and those from the blank were mostly more negative than the measured ones. This layer's mean shift is negative from the blank and positive from the stack with no layer, so the calculation doesn't show which way it moves a threshold.", "threshold_shift_of_all_cells_V": {"mean": -0.152, "standard_error": 0.068, "cells": 128, "mean_from_the_stack_with_no_layer": 0.113}, "r2SCAN": {"vacuum_step_hafnia_less_silica_eV": -2.146, "slab_gap_eV": 4.094, "highest_filled_state_shares": {"O": 0.95, "Si": 0.02, "Hf": 0.01, "Zr": 0.01, "Ga": 0.0}, "lowest_empty_state_shares": {"O": 0.39, "Si": 0.0, "Hf": 0.6, "Zr": 0.02, "Ga": 0.0}, "threshold_shift_V": 0.219, "largest_force_left_eV_per_angstrom": 0.088, "dopants": {"Ga": {"effective_coordination_number": 4.16, "oxygen_bond_angstrom": 1.888, "share_of_its_oxygens_on_Si": 0.33, "share_of_its_oxygens_on_Hf": 0.78}, "Zr": {"effective_coordination_number": 5.19, "oxygen_bond_angstrom": 2.089, "share_of_its_oxygens_on_Si": 0.25, "share_of_its_oxygens_on_Hf": 0.75}}, "Si_O_Si_bridges": 40, "oxygens_on_one_Si": 16, "O_O_bonds": 0}, "structure_from_the_learned_potentials": {"cell_angstrom": [10.5, 10.5, 29.0], "elements": "O O O O Si O O Si Si Si O O Si O O O O Si Si O O O O O Si Si O Si O O O O O Si Si Si O Si Si Si Si O O O O O O Si O O O O O O O O O O Si Si Si O O Si O O Si O O O Si O O O O O Hf O O Hf O O O O Hf O O O O O O O Hf O Hf O Hf O O Hf O O Hf Hf Hf Hf O Hf Hf O O Hf O O Hf O O O O O O Hf Hf O Hf O O O O O Hf Hf Hf O O Hf O Hf O O Hf O O O O Zr O Zr Zr O O Ga Zr O O Zr O O O O O Zr O O Ga O O", "tags": "10110100000110001001000101100101011111111000110110010101111011101001000121111222212212211111221112221112111221121212212121112112121222221221122211111111111111111111111", "positions_angstrom": [[0.04, 4.856, 10.25], [8.428, 9.501, 7.399], [1.261, 2.654, 9.558], [10.462, 5.684, 13.526], [6.46, 1.243, 5.923], [5.878, 6.334, 15.325], [7.334, 5.438, 5.64], [0.918, 10.482, 6.437], [5.293, 10.36, 8.167], [8.407, 6.592, 6.098], [3.147, 2.494, 6.006], [7.496, 3.137, 10.628], [6.969, 6.242, 14.116], [2.041, 4.934, 5.976], [6.105, 4.55, 7.889], [6.341, 0.931, 7.515], [4.954, 10.384, 9.748], [0.314, 2.493, 8.25], [7.405, 8.448, 8.095], [2.205, 8.824, 10.003], [0.814, 1.424, 7.159], [8.409, 8.034, 5.268], [5.873, 8.886, 7.706], [4.921, 5.244, 10.138], [0.693, 5.272, 6.844], [4.455, 0.476, 11.187], [5.308, 3.723, 12.121], [3.574, 0.929, 6.051], [9.287, 2.164, 8.643], [5.175, 2.717, 9.651], [3.861, 0.274, 7.527], [4.322, 7.301, 11.445], [2.281, 0.068, 5.539], [0.733, 8.97, 9.24], [0.613, 3.424, 10.86], [9.572, 4.76, 14.488], [3.599, 5.207, 12.7], [0.771, 6.163, 9.638], [8.676, 2.116, 10.163], [9.92, 7.568, 19.199], [2.748, 7.691, 11.085], [7.872, 6.982, 7.59], [10.147, 10.115, 5.488], [5.003, 0.852, 5.253], [3.859, 9.801, 12.093], [10.46, 7.566, 9.655], [0.218, 3.897, 7.508], [6.011, 2.692, 11.07], [2.164, 7.787, 12.612], [9.927, 5.966, 6.073], [1.153, 6.205, 8.071], [6.181, 6.142, 12.682], [7.592, 0.254, 5.262], [8.512, 9.342, 12.052], [3.555, 4.084, 8.016], [5.822, 1.223, 11.755], [1.576, 3.652, 12.12], [9.882, 3.151, 14.434], [8.622, 9.706, 10.51], [6.264, 4.364, 6.258], [4.891, 5.686, 11.738], [10.17, 9.962, 9.965], [7.973, 4.97, 14.315], [4.898, 4.13, 8.93], [7.99, 0.677, 10.284], [6.743, 2.852, 5.808], [3.355, 4.049, 6.391], [3.366, 1.683, 11.386], [0.94, 9.397, 7.641], [4.732, 4.597, 5.702], [8.635, 9.6, 5.79], [7.707, 8.644, 9.669], [4.559, 9.52, 21.932], [6.058, 8.133, 19.329], [3.023, 7.067, 14.89], [8.423, 3.473, 19.464], [2.876, 0.953, 16.018], [7.328, 0.774, 23.692], [2.03, 9.518, 21.726], [0.788, 2.52, 23.314], [7.327, 7.776, 23.703], [2.92, 4.268, 20.061], [7.327, 4.269, 23.698], [4.884, 4.274, 23.74], [4.368, 9.514, 18.803], [4.884, 7.768, 23.743], [4.563, 2.522, 21.927], [3.442, 7.985, 20.103], [8.41, 0.784, 20.073], [0.715, 0.9, 19.555], [9.959, 6.001, 18.856], [4.447, 6.039, 18.687], [6.032, 2.521, 23.32], [9.806, 9.52, 21.935], [5.909, 5.977, 19.993], [2.129, 6.29, 10.507], [9.583, 1.898, 18.768], [4.886, 0.773, 23.743], [7.279, 6.029, 21.743], [6.031, 9.52, 23.324], [0.842, 7.967, 19.834], [8.612, 7.842, 20.156], [3.911, 8.677, 13.705], [0.782, 6.021, 23.316], [2.247, 2.454, 19.422], [9.01, 8.391, 16.058], [3.326, 0.649, 19.996], [3.444, 7.77, 22.212], [6.027, 6.021, 23.324], [6.045, 0.296, 19.149], [1.942, 6.409, 17.627], [8.692, 7.772, 22.225], [2.718, 2.522, 17.444], [7.277, 9.522, 21.739], [8.774, 4.95, 17.713], [4.561, 6.022, 21.924], [10.14, 4.274, 23.745], [4.492, 0.373, 17.086], [2.081, 7.774, 23.69], [5.778, 9.196, 14.02], [9.808, 6.024, 21.931], [2.584, 6.223, 19.43], [7.662, 9.474, 19.168], [6.962, 5.582, 18.408], [3.447, 4.272, 22.208], [9.294, 2.982, 16.984], [6.382, 2.575, 17.779], [2.034, 2.523, 21.726], [4.347, 8.231, 17.191], [2.081, 4.268, 23.683], [2.267, 8.043, 16.527], [3.449, 0.771, 22.209], [8.695, 4.273, 22.223], [10.141, 0.772, 23.743], [9.81, 2.524, 21.931], [0.786, 9.518, 23.316], [10.092, 5.106, 16.045], [8.698, 0.772, 22.22], [2.081, 0.768, 23.68], [0.413, 8.176, 15.848], [1.942, 5.881, 13.674], [2.031, 6.027, 21.73], [10.138, 7.769, 23.747], [7.283, 2.526, 21.737], [7.967, 7.561, 14.256], [6.44, 0.851, 16.832], [9.47, 8.719, 18.119], [9.129, 1.505, 15.41], [6.573, 2.442, 19.712], [8.542, 0.644, 17.461], [3.547, 1.912, 14.48], [1.576, 9.741, 19.812], [3.38, 3.024, 12.84], [0.614, 3.352, 18.612], [2.062, 4.284, 14.913], [0.988, 3.466, 16.41], [7.026, 9.081, 17.119], [8.178, 6.694, 16.732], [9.845, 2.483, 11.24], [2.866, 9.648, 15.113], [5.673, 4.069, 20.295], [6.047, 7.115, 17.15], [7.196, 1.672, 15.224], [2.331, 9.551, 18.068], [7.525, 9.251, 13.526], [8.754, 10.026, 14.807], [0.822, 1.459, 15.968]]}, "structure_after_r2SCAN": {"cell_angstrom": [10.5, 10.5, 29.0], "elements": "O O O O Si O O Si Si Si O O Si O O O O Si Si O O O O O Si Si O Si O O O O O Si Si Si O Si Si Si Si O O O O O O Si O O O O O O O O O O Si Si Si O O Si O O Si O O O Si O O O O O Hf O O Hf O O O O Hf O O O O O O O Hf O Hf O Hf O O Hf O O Hf Hf Hf Hf O Hf Hf O O Hf O O Hf O O O O O O Hf Hf O Hf O O O O O Hf Hf Hf O O Hf O Hf O O Hf O O O O Zr O Zr Zr O O Ga Zr O O Zr O O O O O Zr O O Ga O O", "tags": "10110100000110001001000101100101011111111000110110010101111011101001000121111222212212211111221112221112111221121212212121112112121222221221122211111111111111111111111", "positions_angstrom": [[-0.004, 4.863, 10.213], [8.428, 9.501, 7.399], [1.271, 2.67, 9.546], [10.383, 5.659, 13.287], [6.46, 1.243, 5.923], [5.822, 6.3, 15.08], [7.334, 5.438, 5.64], [0.918, 10.482, 6.437], [5.293, 10.36, 8.167], [8.407, 6.592, 6.098], [3.147, 2.494, 6.006], [7.518, 3.145, 10.647], [6.966, 6.208, 13.927], [2.041, 4.934, 5.976], [6.105, 4.55, 7.889], [6.341, 0.931, 7.515], [4.97, 10.405, 9.746], [0.314, 2.493, 8.25], [7.405, 8.448, 8.095], [2.212, 8.825, 9.927], [0.814, 1.424, 7.159], [8.409, 8.034, 5.268], [5.873, 8.886, 7.706], [4.888, 5.277, 10.083], [0.693, 5.272, 6.844], [4.446, 0.513, 11.166], [5.322, 3.741, 12.102], [3.574, 0.929, 6.051], [9.287, 2.164, 8.643], [5.201, 2.73, 9.653], [3.861, 0.274, 7.527], [4.297, 7.338, 11.404], [2.281, 0.068, 5.539], [0.725, 8.978, 9.213], [0.607, 3.453, 10.826], [9.54, 4.726, 14.27], [3.618, 5.239, 12.611], [0.733, 6.171, 9.623], [8.685, 2.121, 10.162], [9.855, 7.519, 18.933], [2.728, 7.71, 11.013], [7.872, 6.982, 7.59], [10.147, 10.115, 5.488], [5.003, 0.852, 5.253], [3.82, 9.827, 12.032], [10.445, 7.584, 9.648], [0.218, 3.897, 7.508], [6.03, 2.7, 11.073], [2.106, 7.828, 12.514], [9.927, 5.966, 6.073], [1.153, 6.205, 8.071], [6.24, 6.167, 12.474], [7.592, 0.254, 5.262], [8.605, 9.332, 12.0], [3.555, 4.084, 8.016], [5.817, 1.235, 11.755], [1.6, 3.754, 12.049], [9.893, 3.128, 14.224], [8.647, 9.721, 10.465], [6.264, 4.364, 6.258], [4.889, 5.713, 11.655], [10.183, 9.996, 9.919], [7.931, 4.912, 14.15], [4.898, 4.13, 8.93], [7.992, 0.686, 10.29], [6.743, 2.852, 5.808], [3.355, 4.049, 6.391], [3.369, 1.73, 11.363], [0.94, 9.397, 7.641], [4.732, 4.597, 5.702], [8.635, 9.6, 5.79], [7.711, 8.651, 9.664], [4.468, 9.462, 21.651], [5.993, 8.076, 19.066], [2.996, 6.985, 14.698], [8.362, 3.424, 19.213], [2.79, 0.859, 15.861], [7.237, 0.716, 23.411], [1.939, 9.461, 21.445], [0.697, 2.463, 23.033], [7.237, 7.719, 23.423], [2.844, 4.212, 19.799], [7.237, 4.212, 23.417], [4.794, 4.217, 23.46], [4.315, 9.46, 18.547], [4.794, 7.711, 23.462], [4.473, 2.465, 21.646], [3.349, 7.945, 19.823], [8.351, 0.732, 19.805], [0.646, 0.838, 19.278], [9.88, 5.95, 18.602], [4.366, 5.994, 18.438], [5.942, 2.463, 23.04], [9.716, 9.462, 21.654], [5.836, 5.896, 19.718], [2.088, 6.286, 10.51], [9.524, 1.851, 18.505], [4.795, 0.715, 23.462], [7.188, 5.972, 21.462], [5.941, 9.462, 23.043], [0.78, 7.91, 19.562], [8.543, 7.789, 19.882], [3.918, 8.619, 13.566], [0.692, 5.963, 23.036], [2.168, 2.404, 19.161], [8.985, 8.326, 15.819], [3.246, 0.586, 19.73], [3.354, 7.713, 21.931], [5.937, 5.964, 23.043], [5.984, 0.247, 18.906], [1.856, 6.32, 17.377], [8.601, 7.715, 21.944], [2.668, 2.488, 17.215], [7.187, 9.464, 21.458], [8.703, 4.896, 17.454], [4.471, 5.965, 21.643], [10.049, 4.217, 23.464], [4.457, 0.307, 16.856], [1.99, 7.716, 23.409], [5.772, 9.205, 13.91], [9.717, 5.967, 21.65], [2.504, 6.16, 19.163], [7.593, 9.432, 18.903], [6.878, 5.504, 18.14], [3.357, 4.214, 21.928], [9.23, 2.95, 16.73], [6.335, 2.511, 17.484], [1.944, 2.466, 21.445], [4.287, 8.169, 16.95], [1.99, 4.21, 23.402], [2.214, 7.957, 16.277], [3.359, 0.713, 21.928], [8.605, 4.215, 21.943], [10.05, 0.715, 23.462], [9.72, 2.467, 21.65], [0.696, 9.461, 23.035], [10.06, 5.079, 15.822], [8.607, 0.714, 21.94], [1.99, 0.711, 23.399], [0.369, 8.058, 15.583], [1.867, 5.866, 13.424], [1.941, 5.97, 21.449], [10.048, 7.711, 23.467], [7.192, 2.469, 21.456], [7.954, 7.521, 14.063], [6.396, 0.78, 16.529], [9.428, 8.685, 17.864], [9.103, 1.476, 15.176], [6.508, 2.385, 19.412], [8.476, 0.614, 17.209], [3.509, 1.853, 14.381], [1.516, 9.683, 19.523], [3.391, 3.065, 12.816], [0.546, 3.306, 18.371], [2.044, 4.263, 14.699], [0.957, 3.44, 16.163], [6.969, 9.044, 16.876], [8.114, 6.648, 16.51], [9.87, 2.48, 11.229], [2.809, 9.574, 14.928], [5.584, 3.994, 20.021], [5.986, 7.071, 16.906], [7.171, 1.629, 14.944], [2.265, 9.526, 17.778], [7.499, 9.235, 13.374], [8.73, 9.988, 14.653], [0.757, 1.413, 15.785]]}, "run_times": ["melt and quench of 2 cells with the learned potential PET-MAD, 64 runs (167 atoms): 3,161 to 8,061 s each on 4 vCPUs (AMD EPYC).", "r²SCAN relaxation, 128 runs (167 atoms): 102 to 1,540 s each on 16 vCPUs (AMD EPYC, Intel Xeon).", "HSE06 single point, 4 runs (167 atoms): 429 to 644 s each on 16 vCPUs (AMD EPYC)."]}